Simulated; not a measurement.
{"formula": "Ni2NbSn", "space_group": "Fm-3m", "property": "sound speeds, the Debye temperature, and rough estimates of the thermal conductivity", "method": {"name": "Christoffel's equation for sound, starting from the crystal as relaxed in rev-vdW-DF2", "program": "VASP 6.6.1", "run_in": "rev-vdW-DF2", "by_quantity": ["Debye temperature, longitudinal speed of sound, transverse speed of sound: rev-vdW-DF2, from the elastic constants"], "in_general": "The elastic constants, from strained cells in the ground state's own method, give the speeds and the Debye temperature. Cahill's model gives the conductivity of a glass, and Slack's formula a rough one for the crystal, with no scattering calculated and the anharmonicity guessed from Poisson's ratio. In our test on 51 measured crystals, with r²SCAN's elastic constants, Slack's was typically off by a factor of 2.6, either way. The ground state's own program gives the stresses. Our own scripts fit the elastic constants to them, and apply the published formulas."}, "structure": {"cell": {"a": 6.163}, "sites": [["Ni", "8c", 0.25, 0.25, 0.25], ["Nb", "4a", 0, 0, 0], ["Sn", "4b", 0.5, 0.5, 0.5]], "relaxed_in": "rev-vdW-DF2", "starting_structure": "a measured one from the Crystallography Open Database"}, "values": {"longitudinal_sound_speed_of_a_polycrystal_in_km/s": 4.96, "shear_sound_speed_of_a_polycrystal_in_km/s": 2.01, "Debye_mean_of_the_sound_speeds_in_km/s": 2.17, "highest_sound_speed_in_any_direction_in_km/s": 5.51, "lowest_sound_speed_in_any_direction_in_km/s": 1.13, "acoustic_impedance_of_a_polycrystal_in_MRayl": 46.3, "Debye_temperature_from_the_elastic_constants_in_K": 264, "least_lattice_thermal_conductivity_at_300_K_by_Cahill's_model_in_W/(m_K)": 0.76, "lattice_thermal_conductivity_at_300_K_by_Slack's_formula_in_W/(m_K)": null}, "notes_on_the_results": {"notes": ["Sound, from the elastic constants by VASP's rev-vdW-DF2: in a polycrystal 4.96 km/s lengthwise and 2.01 in shear, from a bulk modulus of 180 GPa, a shear modulus of 37.6 GPa and a density of 9.33 g/cm³. Its acoustic impedance is 46.3 MRayl.", "The three waves' speeds in km/s are 4.58, 2.88 and 2.88 along a. Over all directions they range from 1.13 to 5.51.", "Debye temperature: 264 K, from a mean speed of 2.17 km/s, which is over the single crystal's directions and weights the slowest waves most.", "Cahill's model gives 0.76 W/(m K) at 300 K for the conductivity that its lattice would have as a glass, which is roughly the least that it could have.", "In rev-vdW-DF2 it is a metal, whose electrons carry and scatter heat, so Slack's estimate is left out."]}, "run_times": {"this_calculation": ["The learned potential PET-OMat, finite-difference Hessian to precondition DFT's relaxation, 2 runs (4 atoms): 13 to 17 s each on 4 vCPUs (Intel Xeon).", "VASP, rev-vdW-DF2 relaxation in a fixed cell for the elastic constants, 2 runs (4 atoms, 17×17×17 k-mesh, 2 steps): 11 to 12 min each on 16 vCPUs (AMD EPYC).", "Together these used 6.1 vCPU-hours."]}}